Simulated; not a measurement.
{"formula": "Co3ZnIn2", "space_group": "P4/mmm", "property": "magnetic ground state among collinear orders", "method": {"name": "r²SCAN", "program": "dft", "known_error": "On metals of V to Ni other than oxides and halides in our tests, it told rightly whether a magnet has a net moment or is an antiferromagnet in 82 of 96, made strong magnets' net moments 14% too large on average, and gave moments to 13 of 22 that have no magnetic order. Its competing phases and elements may have used any of our builds. Put on one zero, their energies agreed within 0.13 meV per atom in nine of ten, but about one magnetic run in fifty ended in another state."}, "notes": ["The moments are spins alone, and a site's is that within a sphere whose radius is about 0.4 of its atom's shortest bond.", "A label such as Co1 counts that element's sites, in the structure's order.", "r²SCAN puts the magnetic metals Cr, Fe and Co too low in energy beside many of their compounds, so one that has been made can seem unstable, most of all where that element is among its competing phases.", "Plain r²SCAN's moments in the antiferromagnetic metals that we tested were about right where the measured ones are large, but 1 to 2 μB too high where those are about 2 μB or less. Plain r²SCAN also gives moments, small or large, to many metals that have no magnetic order."], "caution": "Some of these results are doubtful; see the notes after them.", "structure": {"cell": {"a": 3.087, "c": 8.976}, "sites": [["Co", "1a", 0, 0, 0], ["Co", "2g", 0, 0, 0.3512], ["Zn", "1d", 0.5, 0.5, 0.5], ["In", "2h", 0.5, 0.5, 0.1753]], "relaxed_in": "r²SCAN", "starting_structure": "a guess, made by putting other elements into a known structure and scaling its cell"}, "values": {"magnetic_order": "antiferromagnetic", "kind_of_order_is_decided_in_this_method": true, "net_moment_μB_per_formula_unit": 0.0, "site_moments_μB": {"Co1": [1.13, -1.13], "Co2": [1.5, -1.5]}, "list_of_orders_from_another_structure_or_filling": [{"order": "spins opposed in none of the Co2–Co2 pairs at 2.36 Å, none of the Co1–Co1 pairs at 3.12 Å, all of the Co1–Co2 pairs at 3.27 Å and none of the Co1–Co1 pairs at 4.41 Å", "energy_meV_per_magnetic_atom": -7.2}, {"order": "parallel spins", "energy_meV_per_magnetic_atom": 0}, {"order": "spins opposed in none of the Co2–Co2 pairs at 2.36 Å, half of the Co1–Co1 pairs at 3.12 Å, none of the Co1–Co2 pairs at 3.27 Å and half of the Co1–Co1 pairs at 4.41 Å", "energy_meV_per_magnetic_atom": 0.8}, {"order": "the ground state's order (spins opposed in all of the Co2–Co2 pairs at 2.36 Å, half of the Co1–Co1 pairs at 3.12 Å, all of the Co1–Co2 pairs at 3.27 Å and all of the Co1–Co1 pairs at 4.41 Å)", "energy_meV_per_magnetic_atom": 33}]}, "ground_state": {"method": "r²SCAN", "program": "dft", "energy_above_hull_meV_per_atom": 190}, "notes_on_the_results": {"notes": ["By their coarse meshes of k-points, the list's energies can be several meV off.", "The runs in the list of orders had another structure, spin state or filling of the orbitals than the ground state, so their energies don't measure the coupling of its spins.", "Spins are opposed in all of the Co2–Co2 pairs at 2.67 Å and in half of the Co1–Co1 pairs at 3.09 Å.", "This is the lowest state found from 15 collinear starts. The list's distances and energies, per Co, are from rougher runs with fewer k-points, on the structure to which parallel spins first relaxed. With the two compared states relaxed and with the full k-points, this state lies 21 meV per Co below parallel spins. The order that is lowest in the list ends 7.2 meV per Co above this one. The list leaves out further states, from +3.2 up.", "Parallel spins gain 26 meV per Co by a distortion that changes the crystal's symmetry, to which an opposed order led, and the comparison allows for that.", "In its magnetic order, a distortion strains the crystal by up to 1.9%, which is averaged out in the structure that is given."]}}